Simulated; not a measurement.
{"formula": "Er5Co2Te2", "space_group": "Cmcm", "property": "electric field gradients and quadrupole couplings", "method": {"name": "r²SCAN", "program": "our DFT code", "known_error": "In our tests on 74 crystals, none a known magnet or with a U, 83 quadrupole couplings lay typically 10% from the measured ones, but small ones can be far off, and in four salts with nearly degenerate d orbitals Fe's Mössbauer splittings were mostly 1.6 to 3 times too large."}, "notes": ["The gradients are for atoms at rest. Vzz is the tensor's principal value of largest size. A coupling is the size of eQVzz/h, for the isotope's tabulated quadrupole moment Q (Stone, IAEA, INDC(NDS)-0833, 2021). A site's number counts its element's sites in the structure's order.", "Spin–orbit coupling is left out, which can move the gradients at and beside Te. In our tests it moved some heavy elements' by next to nothing, and Bi's in Bi₂Se₃ by over half.", "The gradients are those of the magnetic state, whose order, uneven filling of the orbitals or slight distortion can give a site a gradient or an asymmetry that the structure's symmetry forbids. Where it makes a site's atoms differ, the largest is given. An NQR line leaves out the hyperfine field of that order, which would split it.", "In our tests on five metals of lanthanides with 4f in the core, each relaxed in both codes, our DFT code's and VASP's gradients at atoms other than the lanthanide and Pt differed by up to a quarter, and small ones and their asymmetries by more.", "Any hyperfine field from the 4f moments of Er is left out.", "The remaining notes are on the crystal's structure and ground state.", "Er is calculated as trivalent, with its 4f electrons held in the core, so their moment and levels are left out. Its PAW file is pslibrary's, regenerated with an added f projector that was set by agreement with VASP.", "r²SCAN can give a metal moments that are too large, or that the real one lacks, and can choose the wrong order."], "caution": "Some of these results are doubtful; see the notes after them.", "values": {"sites": {"Er1": {"Vzz_1e21_V_per_m2": null}, "Er2": {"Vzz_1e21_V_per_m2": null}, "Er3": {"Vzz_1e21_V_per_m2": null}, "Co1": {"Vzz_1e21_V_per_m2": -1.02, "asymmetry": 0.76, "Vzz_axis": "along c", "isotope": "59Co", "quadrupole_coupling_size_MHz": 10.4, "highest_NQR_line_MHz": 2.09}, "Co2": {"Vzz_1e21_V_per_m2": 1.13, "asymmetry": 0.84, "Vzz_axis": "along a", "isotope": "59Co", "quadrupole_coupling_size_MHz": 11.5, "highest_NQR_line_MHz": 2.28}, "Te": {"Vzz_1e21_V_per_m2": -5.57, "asymmetry": 0.99}}}, "structure": {"cell": {"a": 3.887, "b": 15.012, "c": 14.832}, "sites": [["Er", "4c", 0, 0.1055, 0.25], ["Er", "8f", 0, 0.2418, 0.6317], ["Er", "8f", 0, 0.4627, 0.1254], ["Co", "4c", 0, 0.3238, 0.25], ["Co", "4c", 0, 0.9132, 0.25], ["Te", "8f", 0, 0.119, 0.0381]], "relaxed_in": "r²SCAN", "starting_structure": "a calculated one from the Materials Project"}, "ground_state": {"method": "r²SCAN", "program": "our DFT code", "energy_above_hull_meV_per_atom": 0, "magnetic_order_without_4f_moments": "ferrimagnetic", "kind_of_order_is_decided_in_this_method": false}, "notes_on_the_results": {"notes": ["In 10²¹ V/m², Vzz comes out as +19.9 (asymmetry 0.43) at Er1, −7.85 (asymmetry 0.62) at Er2 and +9.04 (asymmetry 0.69) at Er3. That isn't given as a value, since the 4f electrons are frozen as a round shell, which leaves out their own gradient.", "By Löwdin's projections, Co1's d orbitals hold 7.90 electrons, and dxy + dx²−y² − (dxz + dyz)/2 − dz² is −0.13, with z along the axis of Vzz; Co2's d orbitals hold 7.88 electrons, and dxy + dx²−y² − (dxz + dyz)/2 − dz² is +0.04, with z along the axis of Vzz. These counts move charge from anions to cations, so they compare only between sites with like neighbours, and to about 0.03 electron. A positive imbalance makes Vzz more positive, but uneven p orbitals, which aren't counted, often outweigh it.", "At Te, a coarser mesh of k-points may change the gradient by up to a quarter, or by 0.04 × 10²¹ V/m² where it is small.", "Where the asymmetry is near 1, Vzz's sign and axis say little.", "The remaining notes are on the crystal's structure and ground state.", "The magnetic order is undecided, since the lowest states are too close to rank with confidence.", "A further run with spin–orbit coupling ended with markedly other moments than the ground state's, which may or may not be the coupling's doing."]}, "run_times": {"this_property": ["Our DFT code, r²SCAN single point with electric field gradients, 2 runs (18 atoms, spin-polarised): 2.2 min (240 k-points) and 4.5 min (576 k-points) on 16 vCPUs (AMD EPYC).", "Our DFT code, r²SCAN single point (18 atoms, 320 k-points, spin-polarised): 2.8 min on 16 vCPUs (AMD EPYC).", "Together these used 2.5 vCPU-hours."]}}